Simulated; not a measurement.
{"formula": "LiMnCr2F8", "space_group": "Cmm2", "property": "band gap", "method": {"name": "HSE06, without phonons or spin–orbit coupling", "program": "dft", "known_error": "In our tests on 44 magnetic insulators of 3d metals, HSE06 missed the measured gap, mostly an edge of absorption, by 0.7 eV on average, and was usually too wide."}, "notes": ["The least direct gap is taken within one spin.", "Excitations within a partly filled d shell can absorb light far below this gap.", "Coordinates of k are in the reciprocal axes of the conventional cell.", "The remaining notes are on the crystal's structure and ground state.", "r²SCAN+U can choose the wrong magnetic order, or give one to a crystal that really has none.", "With a U, an order of the d orbitals can distort a crystal far more than it really does."], "caution": "The crystal's structure or ground state is in some doubt; see the notes after the results.", "values": {"band_gap_eV": 2.86, "gap_type": "indirect, but nearly direct", "valence_top_at": "Γ", "conduction_bottom_at": "zone-boundary point k = (0, 1, 0)", "least_direct_gap_eV": 2.88, "least_direct_gap_at": "zone-boundary point k = (0, 1, 0)", "sizes_of_the_largest_moments_within_atomic_spheres_μB": {"Mn": 4.26, "Cr": 3.12}}, "structure": {"cell": {"a": 6.527, "b": 6.736, "c": 6.441}, "sites": [["Li", "2a", 0, 0, 0], ["Mn", "2a", 0, 0, 0.4962], ["Cr", "2b", 0, 0.5, 0.2399], ["Cr", "2b", 0, 0.5, 0.7548], ["F", "4d", 0.2005, 0, 0.7514], ["F", "4d", 0.2074, 0, 0.2436], ["F", "4e", 0, 0.3081, 0.0235], ["F", "4e", 0, 0.3143, 0.4719]], "relaxed_in": "r²SCAN+U (U = 1.7 eV on Mn and 1 eV on Cr)", "starting_structure": "a calculated one from the Alexandria database"}, "ground_state": {"method": "r²SCAN+U", "program": "dft", "energy_above_hull_meV_per_atom": 24, "band_gap_eV": 1.34, "magnetic_order": "ferrimagnetic"}, "notes_on_the_results": {"notes": ["Both edges belong to the majority spin.", "The remaining notes are on the crystal's structure and ground state.", "The crystal's relaxation began in space group Cmmm with 12 atoms in the primitive cell, and didn't keep that symmetry.", "The lowest calculated mixture of competing phases rests on the fitted energy of Cr, with which that metal's compounds are usually off by 0.1 eV for each of its atoms, and seldom by over 0.3. Alloys and other metal-rich compounds of Cr are left out in r²SCAN+U, and one of them might lower the mixture."]}, "run_times": {"this_property": ["HSE06 single point with band energies (12 atoms, 64 k-points, bands at 1 k-point, spin-polarised): 51 s on 16 vCPUs (Intel Xeon)."]}}